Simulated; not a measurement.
{"formula": "PtGeS3", "space_group": "C2/m", "property": "Seebeck coefficient against doping and temperature", "of": {"carriers": "electrons"}, "method": {"name": "Boltzmann equation at a constant relaxation time, on r²SCAN's bands with spin–orbit coupling and without rVV10", "program": "The DFT code and BoltzTraP2 26.3.1", "known_error": "In our only tests with gaps over 1 eV in r²SCAN, on three oxides and TiCoSb, whose gaps reach 2.2 eV, it fell short of all 14 measured coefficients, typically by a third. Our checks add no k-points between the lines that a note describes, so a value can occasionally be off by several times what they show, above all where many bands cross near an edge, as in a supercell."}, "notes": ["Each mass is that of one parabolic band with as many electrons and the same conductivity or Seebeck coefficient.", "The values without an axis are for grains of all orientations side by side. In so low a symmetry the axes are the conductivity's principal ones, which are found anew at each doping and temperature.", "While one sign of carrier conducts, the coefficient depends on how the relaxation time changes with energy, and not on its length. The second set of values has scattering in proportion to the density of states, which in doped crystals missed measurements by more, nearly always falling short, and sometimes had the wrong sign.", "Doping only moves the Fermi level in the static crystal's bands, which is crude at 10²¹ per cm³. Phonon drag and polarons are left out, and whether the crystal can be so doped or so heated isn't calculated.", "The remaining notes are on the crystal's structure and ground state.", "The gap in r²SCAN+rVV10 is typically 20 to 30% too narrow, by our tests."], "values": {"net_doping_per_cm3": [1e+18, 1e+19, 1e+20, 1e+21], "seebeck_coefficient_microvolt_per_K": {"300 K": [-371, -184, -56, -55], "600 K": [-466, -272, -114, -94], "900 K": [-542, -347, -183, -123]}, "seebeck_coefficient_with_scattering_by_density_of_states_microvolt_per_K": {"300 K": [-324, -141, -26, 28], "600 K": [-408, -215, -53, 40], "900 K": [-461, -266, -87, 30]}, "seebeck_coefficient_by_axis_microvolt_per_K": {"best conducting": {"300 K": [-371, -184, -56, -48], "600 K": [-466, -272, -115, -95], "900 K": [-543, -349, -186, -131]}, "second": {"300 K": [-368, -180, -51, -70], "600 K": [-457, -262, -112, -107], "900 K": [-529, -338, -201, -132]}, "third": {"300 K": [-377, -190, -60, -38], "600 K": [-476, -283, -114, -63], "900 K": [-552, -355, -158, -85]}}, "conductivity_over_relaxation_time_1e18_per_ohm_m_s": {"300 K": [0.072, 0.7, 6.1, 36], "600 K": [0.066, 0.65, 5.7, 34], "900 K": [0.058, 0.57, 5.0, 32]}, "conductivity_over_relaxation_time_by_axis_1e18_per_ohm_m_s": {"best conducting": {"300 K": [0.092, 0.9, 7.8, 46], "600 K": [0.084, 0.83, 7.3, 44], "900 K": [0.074, 0.73, 6.5, 42]}, "second": {"300 K": [0.071, 0.69, 5.5, 41], "600 K": [0.062, 0.61, 5.1, 39], "900 K": [0.052, 0.51, 4.6, 36]}, "third": {"300 K": [0.052, 0.52, 4.9, 21], "600 K": [0.051, 0.5, 4.7, 19], "900 K": [0.047, 0.46, 4.0, 18]}}, "undoped_seebeck_coefficient_microvolt_per_K": {"600 K": null, "900 K": null}, "undoped_seebeck_coefficient_with_scattering_by_density_of_states_microvolt_per_K": {"600 K": -1042, "900 K": -710}, "undoped_seebeck_coefficient_by_axis_microvolt_per_K": {"best conducting": {"600 K": null, "900 K": null}, "second": {"600 K": null, "900 K": null}, "third": {"600 K": null, "900 K": null}}, "undoped_conductivity_over_relaxation_time_1e18_per_ohm_m_s": {"600 K": 1.4e-05, "900 K": 0.0017}, "undoped_conductivity_over_relaxation_time_by_axis_1e18_per_ohm_m_s": {"best conducting": {"600 K": 1.7e-05, "900 K": 0.0022}, "second": {"600 K": 1.4e-05, "900 K": 0.0015}, "third": {"600 K": null, "900 K": null}}, "undoped_carriers_of_each_sign_per_cm3": {"600 K": 160000000000000.0, "900 K": 2.3e+16}, "fermi_level_above_the_conduction_band_bottom_eV": {"300 K": [-0.05, 0.03, 0.18, 0.48], "600 K": [-0.15, -0.02, 0.16, 0.45], "900 K": [-0.28, -0.1, 0.12, 0.42]}, "conductivity_mass_in_electron_masses": {"300 K": [0.39, 0.4, 0.46, 0.78], "600 K": [0.43, 0.43, 0.49, 0.82], "900 K": [0.49, 0.5, 0.56, 0.88]}, "seebeck_mass_in_electron_masses": {"300 K": [0.39, 0.39, 0.41, 1.8], "600 K": [0.4, 0.41, 0.45, 1.7], "900 K": [0.49, 0.49, 0.59, 1.5]}, "highest_power_factor_over_relaxation_time_1e10_W_per_m_K2_s": {"300 K": 11, "600 K": 30, "900 K": 48}, "doping_at_that_power_factor_per_cm3": {"300 K": 1e+21, "600 K": 1e+21, "900 K": 1e+21}, "seebeck_coefficient_at_that_power_factor_microvolt_per_K": {"300 K": -55, "600 K": -94, "900 K": -123}, "with_a_coefficient_of_at_least_100_microvolt_per_K": {"highest_power_factor_over_relaxation_time_1e10_W_per_m_K2_s": {"300 K": 2.5, "600 K": 7.7}, "doping_at_that_power_factor_per_cm3": {"300 K": 2e+19, "600 K": 1e+20}, "seebeck_coefficient_at_that_power_factor_microvolt_per_K": {"300 K": -136, "600 K": -100}}, "gap_of_these_bands_eV": 1.31}, "structure": {"cell": {"a": 14.324, "b": 3.479, "c": 9.167, "beta": 109.06}, "sites": [["Pt", "4i", 0.1182, 0, 0.4786], ["Ge", "4i", 0.4184, 0, 0.1928], ["S", "4i", 0.1265, 0, 0.9674], ["S", "4i", 0.3242, 0, 0.3469], ["S", "4i", 0.4164, 0, 0.6994]], "relaxed_in": "r²SCAN+rVV10", "starting_structure": "a calculated one from the Alexandria database"}, "ground_state": {"method": "r²SCAN+rVV10", "program": "dft", "energy_above_hull_meV_per_atom": 52, "magnetic_order": "none"}, "notes_on_the_results": {"notes": ["The bands have a gap of 1.31 eV, against a gap of 1.36 eV without spin–orbit coupling.", "Within 0.3 eV of their bottom, the conduction bands have minima at the zone-boundary point k = (0, 0, 0.5) (one valley). Here k is in the reciprocal axes of the conventional cell. Valleys with a barrier of under 15 meV between them count as one. Where two bands cross, the interpolation can make the crossing look like a valley.", "The sums count the calculated bands' states within 1.2 eV of the band edges, with BoltzTraP2's limit on the Fermi function's argument (fd._FD_XMAX) set to 60. For the second set, our script finds the mean squared velocity at each energy in bins of 0.005 meV, on up to eight randomly shifted k-meshes.", "BoltzTraP2 interpolated the bands from 2,045 k-points that symmetry leaves distinct, and misses further points near the edges by about 5 meV. The crystal's lattice planes lie up to 8.7 Å apart, so each k-point near a band edge was put on a line of 16 across the zone, at right angles to those planes. As a check, the sums were repeated with lines of half as many, and with a Fourier series that is smoother from one line to the next, each time with other random shifts. That changes the given tables of Seebeck coefficients and conductivities by 5% or less, with a coefficient's size taken as at least 86 μV/K and at most 500. Any that it changes by over 5%, or doesn't give, is null, as is an axis's coefficient wherever its conductivity is. So is any mass or power factor that rests on one, or itself changes by over 10%, or whose best doping isn't settled.", "The undoped values hang on the gap, and the coefficient above all on the assumption that electrons and holes have the same relaxation time. At 600 and 900 K they hold only for a perfect crystal, since a real one's defects can outnumber so few carriers. At 300 K so few carriers cross the gap that they aren't given.", "The highest power factor is sought among the dopings of 10¹⁷ to 10²¹ per cm³ that give the coefficient the carriers' own sign, and leave the Fermi level within 0.5 eV of the gap. At 300, 600 and 900 K it is still rising at one of those limits. At 300 and 600 K its coefficient is under 100 μV/K in size, so the carriers' own conduction of heat would leave a poor thermoelectric."]}, "run_times": {"this_property": ["r²SCAN single point, 2 runs (10 atoms): 10 s (60 k-points) and 19 s (180 k-points) on 4 vCPUs (AMD EPYC).", "r²SCAN single point with band energies, 2 runs (10 atoms, 60 k-points): 9 s (bands at 5 k-points) and 17 s (bands at 87 k-points) on 4 vCPUs (AMD EPYC).", "r²SCAN+SOC single point with band energies, 3 runs (10 atoms, 60 k-points): from 13 s (bands at 56 k-points) to 22 s (bands at 109 k-points) on 16 vCPUs (AMD EPYC), summing to 49 s.", "r²SCAN+SOC single point with band energies, 8 runs (10 atoms, 60 k-points): from 29 s (bands at 234 k-points) to 1.8 min (bands at 233 k-points) on 16 vCPUs (Intel Xeon), summing to 9.8 min.", "BoltzTraP2, band interpolation and Boltzmann transport, 3 runs (10 atoms, 9 bands): from 26 s (1,033 irreducible k-points) to 54 s (2,045 irreducible k-points) on 4 vCPUs (AMD EPYC), summing to 1.9 min.", "BoltzTraP2, band interpolation and search for valleys (10 atoms, 9 bands, 184 irreducible k-points): 3 s on 4 vCPUs (AMD EPYC).", "Together these used 3.0 vCPU-hours."]}}